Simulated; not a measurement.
{"formula": "SrSc(BO3)2", "space_group": "R-3", "property": "magnetic ground state among collinear orders", "method": {"name": "r²SCAN", "program": "dft", "known_error": "On oxides and halides that come out as metals without a U in our tests, it told rightly whether a magnet has a net moment or is an antiferromagnet in 25 of 44, and gave moments to 32 of 38 that have no magnetic order. Its competing phases and elements may have used any of our builds. Put on one zero, their energies agreed within 0.13 meV per atom in nine of ten, but about one magnetic run in fifty ended in another state."}, "notes": ["The moments are spins alone, and a site's is that within a sphere whose radius is about 0.4 of its atom's shortest bond.", "r²SCAN can give a metal moments that are too large, or that the real one lacks, and can choose the wrong order."], "caution": "Some of these results are doubtful; see the notes after them.", "values": {"magnetic_order": "ferromagnetic", "kind_of_order_is_decided_in_this_method": false, "net_moment_μB_per_formula_unit": 1.0, "magnetisation_T": 0.095, "site_moments_μB": {"O": 0.11}, "spin_polarisation_at_fermi_level_percent": -100, "whole_band_gap_of_the_insulating_spin_eV": 5.96, "list_of_orders": [{"order": "parallel spins", "energy_meV_per_magnetic_atom": 0}, {"order": "no moments", "energy_meV_per_magnetic_atom": 23}]}, "structure": {"cell": {"a": 5.024, "c": 16.76}, "sites": [["Sr", "3a", 0, 0, 0], ["Sc", "3b", 0, 0, 0.5], ["B", "6c", 0, 0, 0.2399], ["O", "18f", 0.0391, 0.4253, 0.9081]], "relaxed_in": "r²SCAN", "starting_structure": "a calculated one from the Alexandria database"}, "ground_state": {"method": "r²SCAN", "program": "dft", "energy_above_hull_meV_per_atom": 101}, "notes_on_the_results": {"notes": ["By their coarse meshes of k-points, the list's energies can be several meV off.", "The polarisation is averaged over about 0.1 eV, and is negative since it favours the minority spin.", "The magnetic order is undecided, since a rougher run with opposed spins, which are slight within the atomic spheres, ended near or below parallel spins and wasn't followed up. The values are for the lowest of the other states.", "No state is clearly lower than this one, of those found from seven collinear starts. The list's distances and energies, per O, are from rougher runs with fewer k-points, on the structure relaxed from parallel spins. With the full k-points, and relaxed only where that promised a gain, the best other state lies 23 meV per O higher. One rougher run, whose opposed spins are slight within the atomic spheres, ended 2.4 meV per O above parallel spins, and isn't counted among the other states. So parallel spins may lead by less or not at all.", "It is a half-metal, with its gap in the majority spin. The crystal's carriers and moments are those of holes in its anions' p bands. A functional without exact exchange spreads such holes too far, and so can a hybrid on the same symmetric structure. A real crystal would probably trap them, on single anions or in bonds between two, and not be a magnetic metal."]}}